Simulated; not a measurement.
{"formula": "Sc3Te4", "space_group": "C2/m", "property": "electron–phonon coupling and superconductivity", "method": {"name": "An attempt at harmonic phonons and their coupling to the electrons by linear response in r²SCAN, without spin–orbit coupling, and then at the isotropic Eliashberg equations, with an assumed μ* of 0.13, the conventional value (arXiv:cond-mat/9604124), which we take at the phonons' root mean square energy", "program": "dft", "known_error": "In our tests on 39 superconductors it gave 0.3 to 5.5 times the measured transition temperature, and typically 1.3 times, on 20 its λ was typically 1.5 times the value inferred from experiment, and a few metals that hardly superconduct, or don't, got transitions of up to 12 K."}, "notes": ["The second relaxation and the linear response have no dispersion forces."], "caution": "Some of these results are doubtful; see the notes after them.", "values": {"electron_phonon_coupling_lambda": null, "superconducting_temperature_K": null}, "structure": {"cell": {"a": 15.221, "b": 4.114, "c": 7.209, "beta": 117.87}, "sites": [["Sc", "2a", 0, 0, 0], ["Sc", "4i", 0.254, 0, 0.2735], ["Te", "4i", 0.1182, 0, 0.4528], ["Te", "4i", 0.3709, 0, 0.0373]], "relaxed_in": "r²SCAN+rVV10", "starting_structure": "a calculated one from the Alexandria database"}, "ground_state": {"method": "r²SCAN+rVV10", "program": "dft", "energy_above_hull_meV_per_atom": 5, "magnetic_order": "antiferromagnetic", "kind_of_order_is_decided_in_this_method": false}, "notes_on_the_results": {"notes": ["No value is given. The ground state has moments, which a run in PBEsol didn't keep, and this calculation is of the crystal without them.", "The run's numbers follow all the same. They may be far off.", "The DFT code relaxed the crystal again in r²SCAN, where its volume is 1.7% larger. Linear response gave its harmonic phonons and their coupling to the electrons, on a mesh that stands for a supercell 12 Å wide. The electrons' smearing of 0.4 eV, with which the phonons were calculated, can hide a weak charge-density wave. For the sums over the Fermi surface, the phonons and their coupling were interpolated onto a much denser mesh.", "Coupling: λ = 0.23, with 0.54 states per eV per atom at r²SCAN's Fermi level. The density of states is averaged over much less than 0.1 eV, and a mean over that range differs from it. The phonons that couple have a logarithmic mean of 16.0 meV and a root mean square of 19.3 meV, so λ⟨ω²⟩ = 86 meV². That product goes inversely as the mass of the atoms that move, so it weighs light atoms most, and compares the strength of scattering only between crystals of like masses. The highest phonon is 32.2 meV.", "Phonons under 21.6 meV give half of λ. By wavevector, the 40% of the zone that couples most strongly gives half. The three lowest of the 21 branches give 18%. By the atoms that move, Sc gives 0.12 and Te gives 0.11.", "Transition: the isotropic Eliashberg equations give none down to 0.1 K with an assumed repulsion of μ* = 0.13, or even 0.10.", "The coupling makes the electrons 1 + λ = 1.23 times as heavy, and with that their heat capacity over the temperature is γ = 10.99 mJ/(mol K²) per formula unit. The bands alone give a plasma energy of E = 1.9 eV and a Fermi speed of v = 0.27 × 10⁶ m/s, in the mean over directions. With no isotropic transition, no gap, penetration depth or coherence length is given.", "With an eighth of the points on the mesh for the Fermi surface, λ comes out 2% lower. The full mesh's density of states is within 3% of the converged one. The phonons' own mesh wasn't refined. The phonons were calculated directly at none of the wavevectors that would double the primitive cell, so an instability there could be missed.", "The remaining notes are on the crystal's structure and ground state.", "The crystal lies 5 meV per atom above another structure of this formula, one built by analogy with a form of Y₃Te₄, in space group Pbam.", "The magnetic order is undecided, since the lowest states are too close to rank with confidence. DFT often gives a metal weak moments that the real one lacks, so this one's may not be real."]}, "run_times": {"this_property": ["r²SCAN single point (7 atoms, 48 k-points): 7 s on 4 vCPUs (Intel Xeon).", "r²SCAN single point (7 atoms, 480 k-points): 5 s on 16 vCPUs (AMD EPYC).", "r²SCAN relaxation (7 atoms, 200 k-points, 5 steps): 9 s on 16 vCPUs (Intel Xeon).", "r²SCAN DFPT electron–phonon coupling with its ground state, Boltzmann resistivity and Eliashberg equations (7 atoms, 243 k-points, 9-point q-mesh, 4,608-point fine k- and q-mesh): 44 min on 60 vCPUs (Intel Xeon).", "Together these used 44 vCPU-hours."]}}